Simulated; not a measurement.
{"formula": "AgTaS3", "space_group": "Pnma", "property": "spin–orbit splittings at the band edges", "method": {"name": "r²SCAN with spin–orbit coupling", "program": "dft", "known_error": "In our tests on 11 semiconductors with no atom heavier than tellurium, r²SCAN's split-off energies were typically 5% under the measured ones (in Carrier and Wei, arXiv:cond-mat/0403409), while its gaps are usually too narrow, and its spin splittings have had only one test against measurement (Sakano et al., arXiv:1205.3005)."}, "notes": ["The bands, and so the gap, were made self-consistent with spin–orbit coupling, with no atom moved.", "The crystal has an inversion, which with time reversal keeps every level twofold, so no band's spins are split.", "The remaining notes are on the crystal's structure and ground state.", "r²SCAN puts Cu's and Ag's filled d levels too high, so such a compound's gap is typically 0.6 to 1.1 eV too narrow, and can close."], "caution": "The crystal's structure or ground state is in some doubt; see the notes after the results.", "structure": {"cell": {"a": 10.388, "b": 3.529, "c": 12.569}, "sites": [["Ag", "4c", 0.2412, 0.25, 0.2086], ["Ta", "4c", 0.4013, 0.25, 0.8739], ["S", "4c", 0.2538, 0.25, 0.4121], ["S", "4c", 0.4292, 0.25, 0.0905], ["S", "4c", 0.4373, 0.25, 0.6966]], "relaxed_in": "r²SCAN", "starting_structure": "a calculated one from the Open Quantum Materials Database"}, "values": {"r²SCAN_gap_without_the_coupling_eV": 0.83, "r²SCAN_gap_with_the_coupling_eV": 0.82, "valence_top_at": "Γ", "conduction_bottom_at": "Γ", "valence_spin_splitting_meV": 0, "valence_spin_splitting_coefficient_α_eV_Å": 0, "conduction_spin_splitting_meV": 0, "conduction_spin_splitting_coefficient_α_eV_Å": 0}, "ground_state": {"method": "r²SCAN", "program": "dft", "energy_above_hull_meV_per_atom": 32, "magnetic_order": "none"}, "notes_on_the_results": {"notes": ["Without the coupling, neither edge is a threefold level that lies clear of the other bands, so no split-off energy is given.", "The remaining notes are on the crystal's structure and ground state.", "The crystal lies 32 meV per atom above another structure of this formula, one from our own calculations in space group P-1.", "Another structure of this formula, a measured one (COD 1509528) in space group Cmcm, lies 20 meV per atom below the crystal."]}, "run_times": {"this_property": ["r²SCAN+SOC single point with band energies (20 atoms, 40 k-points, with a search for the band edges over many further k-points): 38 s on 16 vCPUs (Intel Xeon)."]}}